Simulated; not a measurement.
{"formula": "Nb2O5", "space_group": "P-1", "property": "relaxed structure and formation energy", "method": {"name": "r²SCAN", "program": "dft", "known_error": "On oxides and halides in our tests, it missed measured formation enthalpies by 0.07 eV per atom and volumes by 1% on average. Its competing phases and elements may have used any of our builds. Put on one zero, their energies agreed within 0.13 meV per atom in nine of ten, but about one magnetic run in fifty ended in another state."}, "notes": ["A learned potential took the relaxation's first steps, and DFT finished it. No distortion of lower symmetry was looked for, except any that an order of spins or orbitals brings, so the crystal may be unstable against one.", "The hull is built from a list of measured and predicted phases of these elements, in the same method. Most of those were relaxed by a learned potential and then loosely by DFT, which in a few left the potential's cell as it was.", "In our tests the cohesive energies of 22 transition metals missed by 0.4 eV per atom on average, and a compound carries its elements' errors in proportion.", "A label such as Nb1 counts that element's sites, in the structure's order.", "The formation energy is relative to bcc Nb and O₂ molecules.", "The gap in r²SCAN is typically 20 to 30% too narrow, by our tests."], "caution": "Some of these results are doubtful; see the notes after them.", "structure": {"cell": {"a": 7.657, "b": 11.3, "c": 11.412, "alpha": 88.01, "beta": 80.29, "gamma": 80.28}, "sites": [["Nb", "2i", 0.0787, 0.2078, 0.4395], ["Nb", "2i", 0.1426, 0.3186, 0.1158], ["Nb", "2i", 0.187, 0.4471, 0.8006], ["Nb", "2i", 0.1993, 0.8877, 0.3218], ["Nb", "2i", 0.2515, 0.9962, 0.9971], ["Nb", "2i", 0.2654, 0.4143, 0.5254], ["Nb", "2i", 0.3038, 0.1143, 0.6754], ["Nb", "2i", 0.3061, 0.5551, 0.2177], ["Nb", "2i", 0.3605, 0.672, 0.8936], ["Nb", "2i", 0.404, 0.791, 0.5643], ["O", "1a", 0, 0, 0], ["O", "1d", 0.5, 0, 0], ["O", "2i", 0.043, 0.3603, 0.5194], ["O", "2i", 0.0567, 0.1354, 0.6357], ["O", "2i", 0.0772, 0.5113, 0.1868], ["O", "2i", 0.0994, 0.2665, 0.2891], ["O", "2i", 0.1234, 0.6329, 0.8681], ["O", "2i", 0.1551, 0.0387, 0.3932], ["O", "2i", 0.1699, 0.3814, 0.9553], ["O", "2i", 0.1702, 0.8111, 0.5123], ["O", "2i", 0.1914, 0.1643, 0.0675], ["O", "2i", 0.2072, 0.5307, 0.6388], ["O", "2i", 0.2242, 0.9349, 0.1661], ["O", "2i", 0.2447, 0.3091, 0.7076], ["O", "2i", 0.2544, 0.7065, 0.2705], ["O", "2i", 0.2723, 0.0744, 0.8332], ["O", "2i", 0.2866, 0.4761, 0.3688], ["O", "2i", 0.3072, 0.834, 0.9343], ["O", "2i", 0.3273, 0.2068, 0.485], ["O", "2i", 0.3413, 0.609, 0.0431], ["O", "2i", 0.3676, 0.9644, 0.606], ["O", "2i", 0.3735, 0.3592, 0.1392], ["O", "2i", 0.3776, 0.7359, 0.7132], ["O", "2i", 0.4262, 0.492, 0.8108], ["O", "2i", 0.4458, 0.8583, 0.3605], ["O", "2i", 0.4821, 0.6384, 0.4833]], "relaxed_in": "r²SCAN", "before_relaxation": {"source": "a calculated one from the Materials Project", "space_group": "P-1", "cell": {"a": 7.731, "b": 11.391, "c": 11.516, "alpha": 87.98, "beta": 80.29, "gamma": 80.28}, "sites": [["Nb", "2i", 0.0783, 0.2085, 0.4403], ["Nb", "2i", 0.1428, 0.319, 0.1164], ["Nb", "2i", 0.1869, 0.4473, 0.8008], ["Nb", "2i", 0.1992, 0.8881, 0.3219], ["Nb", "2i", 0.2515, 0.9968, 0.9967], ["Nb", "2i", 0.2655, 0.4154, 0.5258], ["Nb", "2i", 0.3039, 0.1146, 0.6748], ["Nb", "2i", 0.3062, 0.5554, 0.2174], ["Nb", "2i", 0.3603, 0.672, 0.8931], ["Nb", "2i", 0.4043, 0.7905, 0.5636], ["O", "1a", 0, 0, 0], ["O", "1d", 0.5, 0, 0], ["O", "2i", 0.0419, 0.3614, 0.5203], ["O", "2i", 0.0567, 0.1354, 0.6352], ["O", "2i", 0.0775, 0.5107, 0.1873], ["O", "2i", 0.0998, 0.267, 0.2893], ["O", "2i", 0.1236, 0.633, 0.8672], ["O", "2i", 0.1553, 0.0392, 0.394], ["O", "2i", 0.1683, 0.382, 0.9557], ["O", "2i", 0.1704, 0.8109, 0.5118], ["O", "2i", 0.1922, 0.1643, 0.0675], ["O", "2i", 0.2072, 0.5328, 0.6391], ["O", "2i", 0.2241, 0.9356, 0.1659], ["O", "2i", 0.2447, 0.3091, 0.7072], ["O", "2i", 0.254, 0.7073, 0.2707], ["O", "2i", 0.2722, 0.0751, 0.8333], ["O", "2i", 0.2874, 0.4761, 0.3688], ["O", "2i", 0.3075, 0.8343, 0.9335], ["O", "2i", 0.3269, 0.2075, 0.4864], ["O", "2i", 0.3403, 0.6092, 0.0435], ["O", "2i", 0.3681, 0.9639, 0.6058], ["O", "2i", 0.3735, 0.3601, 0.1393], ["O", "2i", 0.3789, 0.735, 0.713], ["O", "2i", 0.4261, 0.4918, 0.8112], ["O", "2i", 0.4456, 0.858, 0.361], ["O", "2i", 0.4814, 0.6375, 0.482]]}}, "values": {"formation_energy_eV_per_atom": -2.879, "energy_above_hull_meV_per_atom": 10, "cohesive_energy_eV_per_atom": 6.75, "band_gap_eV": 2.8, "density_g_per_cm3": 4.6, "volume_Å3_per_atom": 13.7, "magnetic_order": "none", "dimensions_of_bonding": 3, "is_polar": false, "nearest_neighbours_Å": {"Nb–O": 1.78}, "neighbours": {"Nb1, Nb2, Nb8 and Nb10": "6 O (5 at 1.78 to 2.05 and 1 at 2.29 to 2.41 Å) [NbO₆ octahedron, uneven bonds, angles 73 to 108°]", "Nb3, Nb4 and Nb9": "6 O at 1.82 to 2.30 Å [NbO₆ octahedron, uneven bonds, angles 74 to 106°]", "Nb5": "6 O at 1.91 to 2.04 Å [NbO₆ octahedron, angles 87 to 94°]", "Nb6": "6 O (4 at 1.82 to 1.92 and 2 at 2.35 to 2.36 Å) [NbO₆ octahedron, uneven bonds, angles 72 to 113°]", "Nb7": "6 O at 1.83 to 2.37 Å [NbO₆ octahedron, uneven bonds, angles 74 to 104°]", "O1, O2, O8, O9, O13, O16, O17, O18 and O21": "2 Nb at 1.83 to 2.03 Å (167 to 180° apart)", "O3, O12 and O26": "2 Nb at 1.82 to 2.04 Å (108 to 112° apart)", "O4, O5 and O22": "3 Nb (2 at 1.96 to 2.00 and 1 at 2.29 to 2.36 Å, the nearest two 149 to 150° apart)", "O6, O11, O15, O20 and O23": "2 Nb (1 at 1.78 to 1.82 and 1 at 2.03 to 2.15 Å) (174 to 177° apart)", "O7 and O24": "3 Nb at 2.00 to 2.22 Å", "O10": "3 Nb (1 at 1.94, 1 at 1.95 and 1 at 2.30 Å, the nearest two 144° apart)", "O14": "3 Nb (1 at 1.87, 1 at 2.20 and 1 at 2.35 Å)", "O19": "4 Nb (2 at 2.04 to 2.05 and 2 at 2.36 to 2.37 Å, the nearest two 150° apart)", "O25": "3 Nb (1 at 1.97, 1 at 1.98 and 1 at 2.41 Å, the nearest two 149° apart)"}, "shortest_distances_of_other_pairs_Å": {"Nb–Nb": 3.12}, "lowest_mixture_of_other_formulas": [{"formula": "Nb12O29", "space_group": "C2/m", "share_of_atoms": 0.976, "formation_energy_eV_per_atom": -2.881, "structure_is_from": "the Materials Project"}, {"formula": "O2", "space_group": "C2/m", "share_of_atoms": 0.024, "formation_energy_eV_per_atom": -0.028, "structure_is_from": "the Materials Project"}], "energy_above_that_mixture_meV_per_atom": -65}, "measured": ["Measured on Nb2O5 (amorphous): band gap 3.4 eV.", "Measured on Nb2O5 (phase not stated): band gap 3.4 eV (n-type).", "Measured on Nb2O5 (phase not stated): cohesive energy 6.79 eV per atom.", "Measured on Nb2O5 (phase not stated): cohesive energy 6.85 eV per atom (atomization enthalpy at 298 K, from measured heats, thermochemical cycle).", "Measured on Nb2O5 (phase not stated): density 4.47 g/cm³ (given as specific gravity).", "Measured on Nb2O5 (phase not stated): density 4.46 g/cm³.", "Measured on Nb2O5 (phase not stated): formation enthalpy -2.821 eV/atom (298 K).", "Measured on Nb2O5 (phase not stated): formation enthalpy -1905 kJ/mol (298 K).", "Measured on Nb2O5 (phase not stated): formation enthalpy -1940 kJ/mol, or -2.87 eV/atom (298 K).", "Measured on Nb2O5 (C2/c): volume 11.91 Å³/atom (diffraction)."], "notes_on_the_results": {"notes": ["Through its 6 O, each Nb shares edges with 0 to 4 Nb, and corners with 1 to 6 Nb (Nb–O–Nb 144 to 180°).", "The crystal lies 10 meV per atom above another structure of this formula, a measured one (COD 1528678) in space group C2/c. That structure has a formation energy of −2.889 eV per atom and 12.1 Å³ per atom, and is listed with 14 atoms in its primitive cell. On its own mesh of k-points, that structure's gap is 3.1 eV in r²SCAN.", "No moments survive from a start with parallel spins.", "Whether the band gap is direct is left open, since the calculated cell is nearly 2 copies of a smaller one, whose bands it folds together."]}, "run_times": {"relaxation_and_ground_state": ["The learned potential PET-MAD, first guess at the structure, which DFT may not use (70 atoms): 36 s on 4 vCPUs (AMD EPYC).", "r²SCAN single point, 2 runs (70 atoms): 24 s (12 k-points, spin-polarised) and 29 s (45 k-points) on 16 vCPUs (AMD EPYC).", "r²SCAN relaxation (70 atoms, 12 k-points, 6 steps): 25 s on 16 vCPUs (AMD EPYC).", "r²SCAN single point with band energies, 2 runs (70 atoms, 12 k-points): 30 s (bands at 36 k-points) and 49 s (bands at 69 k-points) on 16 vCPUs (AMD EPYC).", "Together these used 44 vCPU-minutes."]}}